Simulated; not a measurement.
{"formula": "LaPt2Ga", "space_group": "Pnma", "property": "orbital make-up of the electronic states", "method": {"name": "r²SCAN, with Löwdin's projections of the states", "program": "our DFT code", "known_error": "In our tests on 61 crystals, our DFT code and VASP agreed within 0.05 eV on a centre and 1 point on a share nine times in ten, but another choice of orbitals often changes a share by 10 to 60% of itself, and typically moves a centre by 0.1 eV, or by 0.3 for an early metal's d and 0.7 for a metal's p."}, "notes": ["Our DFT code projects the states on free atoms' orbitals, made orthogonal by Löwdin's method, and our own script averages over energy, so counts and shares are approximate.", "A shell's centre is the mean energy of the middle 80% of its filled states, over all its element's atoms, and its marks are the means around their 10% and 90% points. Its count includes its share of the bonds, so a formally empty shell has one too.", "Energies are from the Fermi level, and states are counted down to −12 eV, or −17 for La 5d, Ga 4s and Ga 4p. A shell may have gaps between its marks, so its centre is a mean and needn't be a level. Weight in a distant band can pull a mark far out, and the centre too.", "Densities of states are of both spins, and are converged to about 5%, except beside narrow peaks and in dips. Those at the Fermi level are averaged over about 0.1 eV, so beside a steep edge they take in its tail.", "The rest of the states lies in shells that aren't named, such as most elements' outer s, or in no orbital, as between the atoms. Most metals' empty p shells aren't projected on, so their neighbours' counts and shares take in part of that weight.", "The d shell of La is wide enough to take in part of the neighbours' states, so its weight in the filled states and at the Fermi level can be too high.", "The f shell of La is empty in the free atom, so its count is mixed in from other states, and its weight in the filled states and at the Fermi level depends much on the projection.", "These states are calculated without spin–orbit coupling, which would split Pt 5d."], "caution": "The crystal's structure or ground state is in some doubt; see the notes after the results.", "values": {"filled_shells": {"La 5d": {"electrons_per_atom": 1.9, "centre_eV": -3.16, "lower_mark_eV": -6.1, "upper_mark_eV": -0.5}, "La 4f": {"electrons_per_atom": 0.2, "centre_eV": -2.42, "lower_mark_eV": -4.6, "upper_mark_eV": -0.3}, "Pt 5d": {"electrons_per_atom": 9.0, "centre_eV": -3.43, "lower_mark_eV": -5.0, "upper_mark_eV": -2.0}, "Ga 4s": {"electrons_per_atom": 1.2, "centre_eV": -7.1, "lower_mark_eV": -9.1, "upper_mark_eV": -1.8}, "Ga 4p": {"electrons_per_atom": 2.1, "centre_eV": -3.69, "lower_mark_eV": -6.5, "upper_mark_eV": -0.6}}, "states_at_the_fermi_level_per_eV_per_atom": 0.54, "mean_states_per_eV_per_atom_in_ranges_from_the_fermi_level": {"−1.5 to 0 eV": 0.33, "−0.3 to 0 eV": 0.42, "0 to 0.3 eV": 0.64, "0 to 1.5 eV": 0.6}, "shares_at_the_fermi_level_percent": {"La 5d": 28, "Ga 4p": 27, "Pt 5d": 20, "La 4f": 4, "Ga 4s": 3, "the rest": 17}, "states_at_the_fermi_level_per_eV_per_atom_of_its_element": {"La 5d": 0.6, "La 4f": 0.094, "Pt 5d": 0.22, "Ga 4s": 0.063, "Ga 4p": 0.58}}, "structure": {"cell": {"a": 7.293, "b": 4.275, "c": 10.679}, "sites": [["La", "4c", 0.1608, 0.25, 0.1391], ["Pt", "4c", 0.1301, 0.25, 0.8094], ["Pt", "4c", 0.2156, 0.25, 0.438], ["Ga", "4c", 0.4676, 0.25, 0.8947]], "relaxed_in": "r²SCAN", "starting_structure": "a calculated one from the Open Quantum Materials Database"}, "ground_state": {"method": "r²SCAN", "program": "our DFT code", "energy_above_hull_meV_per_atom": 0, "magnetic_order": "none"}, "notes_on_the_results": {"notes": ["Within 1.5 eV of the Fermi level the density of states, per eV and atom and averaged over about 0.1 eV, is highest (0.71) at the upper end of that range. Within 1.5 eV of the Fermi level it is lowest (0.22) at −1.25 eV.", "The remaining notes are on the crystal's structure and ground state.", "Learned potentials relaxed some other structures of this formula and put them higher, and DFT didn't calculate them, so one may still be lower."]}, "run_times": {"this_property": ["Our DFT code, r²SCAN single point with density of states (16 atoms, 160 k-points, 810-point k-mesh for the density of states): 56 s on 16 vCPUs (AMD EPYC)."]}}